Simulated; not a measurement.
{"formula": "Sr2GaNbO6", "space_group": "I4/m", "property": "point defect", "of": {"defect": "Si on Ga's site"}, "method": {"name": "DD-RSH-CAM supercell at one k-point, with the atoms held where r²SCAN left them after a search in PBEsol, and corrected for its size", "program": "VASP 6.6.1, with our DFT code for the band gap and the permittivities, and pydefect 0.10.1 for the correction", "known_error": "Seventeen donors' levels were 0.19 eV from measured ones on average, but the six deeper than 0.1 eV were 0.4 off and the worst 1.7."}, "notes": ["Charges from +1 to −1 were calculated, in a supercell of 60 atoms whose images lie 9.6 Å apart. There, at one mean-value k-point, away from Γ, VASP relaxed ten defect structures with PBEsol, and then, with r²SCAN, the best at each charge that the defect held. A relaxation stops, often at its first step in the second functional, once it is predicted to gain under 4 meV more in the first or 8 meV in the second, and that gain is counted. One that runs out of steps may have up to 50 meV left. The size correction (after Kumagai and Oba) uses a static permittivity of 28 to 31 by axis.", "Only the nearest neighbours are listed, so longer bonds may be left out.", "The remaining notes are on the crystal's structure and ground state.", "In a wide-gap oxide of Ti, V, Nb, Ta, Mo or W, the gap in r²SCAN is typically 0 to 15% below the measured edge of absorption, by our tests."], "caution": "Some of these results are doubtful; see the notes after them.", "values": {"host_band_gap_eV": 6.12, "stable_charges": [1, 0], "further_charges_may_be_stable": true, "transition_levels": [{"charges": "+1/0", "above_valence_band_eV": 4.91, "below_conduction_band_eV": 1.22}]}, "structure": {"cell": {"a": 5.562, "c": 7.929}, "sites": [["Sr", "4d", 0, 0.5, 0.25], ["Ga", "2a", 0, 0, 0], ["Nb", "2b", 0, 0, 0.5], ["O", "4e", 0, 0, 0.2501], ["O", "8h", 0.2218, 0.2779, 0]], "relaxed_in": "r²SCAN", "starting_structure": "a calculated one from the Materials Cloud three-dimensional crystals database, as copied in the data set Massive Atomic Diversity"}, "ground_state": {"method": "r²SCAN", "program": "our DFT code", "energy_above_hull_meV_per_atom": 0, "magnetic_order": "none"}, "notes_on_the_results": {"notes": ["VASP then ran DD-RSH-CAM on two of the defect's structures and on the perfect cell, with the atoms held. Those are the states that were stable in r²SCAN or might become so, and the hybrid hasn't tested any other charge. The valence-band top is the perfect cell's highest level, moved by r²SCAN's step from its k-point to the true top, and the gap of 6.1 eV is DD-RSH-CAM's by our DFT code. DD-RSH-CAM's share of exact exchange falls from 100% at short range to 23% at long range, which is the inverse of the crystal's electronic permittivity, and is half way between at 0.3 Å. Where a band edge is made of d levels whose shell isn't full, DD-RSH-CAM's gap can be far too wide: by 1 to 3 eV in the monoxides from MnO to NiO (Liu et al., 2020, J. Phys.: Condens. Matter 32, 015502). In our tests it is 0.7 eV too wide in TiO₂, whose shell is empty, and in LiCoO₂, whose cobalt has no moment, it is 6.5 eV where HSE06 gives 4.2.", "As the Fermi level rises through the gap, the defect's charge goes from +1 to 0. (+1/0) lies 4.91 eV above the valence-band top and 1.22 eV below the conduction-band bottom. No negative state was found to be stable in the gap (but no starting structure put a second electron into the first one's distortion).", "Counting from the valence-band top, the study from r²SCAN's energies, in HSE06's gap of 5.0 eV, has (+1/0) at 4.21 eV. That puts (+1/0) 0.75 eV below HSE06's conduction-band bottom. That study's energy at a charge of 0 isn't plain r²SCAN's, whose self-interaction tends to spread a carrier. The trapped electron's energy is taken from its orbital, as calculated in the same structure without that carrier.", "At a charge of +1, it has 6 O at 1.82 to 1.84 Å, where Ga had 6 O at 1.98 Å. At a charge of 0, with one unpaired electron and 83% of the atoms' spin on one Nb, it has 6 O at 1.78 to 1.86 Å, where Ga had 6 O at 1.98 Å.", "At a charge of 0, DD-RSH-CAM leaves a force of 0.9 eV/Å, net of any in the perfect cell, on an atom, so that state might gain up to some tenths of an eV by relaxing. With self-interaction taken out, the study in r²SCAN traps an electron 0.75 eV from the conduction-band bottom, at a charge of 0. Methods can differ by half an eV or more on such a carrier, even on one structure.", "At a charge of −1 the extra electrons spread widely from each of the search's usual starting structures that settled in PBEsol, whose conduction band lies too low. A DX centre isn't ruled out."]}, "run_times": {"this_property": ["Our DFT code, r²SCAN DFPT permittivity and Born charges with their ground state (10 atoms, 4×4×4 k-mesh, further k-points of its own for the field's response): 17 s on 4 vCPUs (AMD EPYC).", "Our DFT code, RPA@r²SCAN dielectric matrix at one q-point with its ground state (10 atoms, 4 k-points, 1,101 empty bands, 150 eV screening cutoff): 14 s on 16 vCPUs (AMD EPYC).", "Our DFT code, DD-RSH-CAM single point (10 atoms, 4×4×4 k-mesh): 18 s on 16 vCPUs (AMD EPYC).", "Our DFT code, DD-RSH-CAM's screened stand-in single point with band energies (10 atoms, 4×4×4 k-mesh, bands at 4 k-points): 45 s on 16 vCPUs (AMD EPYC).", "Our DFT code, r²SCAN single point (10 atoms, 4×4×4 k-mesh): 7 s on 4 vCPUs (AMD EPYC).", "Our DFT code, HSE06 single point with band energies (10 atoms, 4×4×4 k-mesh, bands at 4 k-points): 27 s on 16 vCPUs (AMD EPYC).", "Our DFT code, r²SCAN single point with band energies (10 atoms, 6×6×6 k-mesh, bands at 4 k-points): 10 s on 4 vCPUs (AMD EPYC).", "Our DFT code, r²SCAN DFPT Γ-point phonons, permittivity and Born charges with their ground state (10 atoms, 4×4×4 k-mesh, further k-points of its own for the field's response): 14 s on 16 vCPUs (AMD EPYC).", "pydefect, finite-size charge corrections, 18 runs: 2 to 3 s each on 4 vCPUs (AMD EPYC), summing to 37 s.", "Its runs, timed or not, include those on the perfect crystal, and the semilocal search for the defect's structures."]}}